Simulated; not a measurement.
{"fragment": "AlH2(CH3)", "formula": "AlCH5", "face": "IrAl(110)", "about": "Part of a network of reactions for the thermal atomic layer deposition of IrAl on itself. The slab was cut from the crystal at rev-vdW-DF2's lattice (a = 3.006 Å), and is 6.5 Å thick, with its lowest 50% of atoms held and Al and Ir outermost. In rev-vdW-DF2 it had the lowest surface energy, by only 1 to 3%, of 8 endings of 5 low-index faces that aren't polar, each in its smallest cell, at chemical potentials midway between those of the film's equilibria with its two neighbouring solids. In rev-vdW-DF2's tests of this slab with Cl, CO and an adatom, a finer k-mesh than the energies' moved an energy of adsorption by up to 0.04 eV (2.2%), a wider cell (where the site was the same) by 0.02 eV (1.0%), and more held layers by 0.08 eV (4.1%), where the percentages are of those energies' mean size.", "method": "Plane-wave PAW DFT. rev-vdW-DF2 made the structures and vibrations, from starts that learned potentials proposed, and r²SCAN+rVV10, optB88-vdW and RPBE are single points on those structures. optB88-vdW is close kin to rev-vdW-DF2, so their agreement shows little, and RPBE has no dispersion, so it binds large fragments too weakly. A star marks what is adsorbed. Each fragment is alone in its cell on a clean face, where a film that grows is crowded and rough. Energies are electronic, with no zero-point energy unless they say so. The slab is Al32Ir32, with its lowest 32 atoms held, in a cell of 1.02 nm² by 25 Å, with a dipole correction. Its k-mesh is 2×2 shifted for structures and 3×3 for energies, which are extrapolated from a Gaussian smearing of 0.2 eV. Each energy had a search for lower electronic states. rev-vdW-DF2's also tested for a magnet, and the other methods have spin only where it found one. Free molecules and solids were relaxed in rev-vdW-DF2 too, in cells and meshes of their own, and each method has one cutoff for them and the slab. Atoms count as bonded within 1.22 times the sum of their covalent radii plus 0.1 Å, and hollows of different stacking aren't told apart. Wavenumbers are with the slab held still, so by the reduced mass the stretch of a bond to one of its atoms is too low, by up to about half where that atom is much the lighter.", "search": "The learned potential PET-MAD relaxed 40 starts, which were made by docking it at random sites. It then tried 16 changes to the lowest. Another learned potential relaxed 96 more starts. DFT relaxed 5 of the proposed structures. Its state came from none of those searches' starts, but from a second search or a saddle's descent.", "known_errors": ["Against 9 binding energies of H, O and small molecules on Ru, Rh and Ir, derived from measurements, the mean absolute error was 0.33 eV (29% of the mean size) in rev-vdW-DF2, 0.49 (43%) in r²SCAN+rVV10, 0.33 (29%) in optB88-vdW and 0.29 (25%) in RPBE. In rev-vdW-DF2, all of them were too strong. RPBE's error is mostly that of NH₃ and two alkanes, which it binds too weakly or not at all. In rev-vdW-DF2, 7 differences between them of over 0.2 eV (0.61 on average) were 25% off, and 100% had the right sign. So rev-vdW-DF2 missed our pass mark (0.2 eV and 25%, with differences under 50% off and 85% right in sign). Trends between faces are barely tested. No measured case had a halogen, a precursor or a large ligand, or was on Mo or a compound.", "In all 26 whole reactions that were checked against tabulated enthalpies (of metal halides, carbonyls and RuO₄), all four methods put the way from the gaseous precursor to the film too far uphill, by a mean 1.6 to 1.9 eV a molecule (47% to 57% of the mean size). Their spread doesn't show this error, and how it's shared among the steps is unknown.", "A random 75 early fragments were searched again, about three times as hard and from another seed. In rev-vdW-DF2 that found a state over 0.1 eV lower (3% of a mean formation energy) in 6 of them, by at most 0.8 eV. The larger ones among them had had about 50 to 65 starts on PET-MAD, where later ones have 112."], "first_starts_that_became_something_else_on_PET-MAD": {"AlH(CH3)* + H*": 16, "Al(CH3)* + 2 H*": 14}, "adsorption_energy_eV": {"reaction": "AlH2(CH3)(g) → AlH2(CH3)*", "rev-vdW-DF2": -3.82, "r²SCAN+rVV10": -4.41, "optB88-vdW": -3.61, "RPBE": -3.29, "range": "1.12 eV, 30% of their mean size (0.80 eV without RPBE)", "signs": "agree"}, "formation_energy_eV": {"reaction": "Al(solid) + CH4(g) + 0.5 H2(g) → AlH2(CH3)*", "rev-vdW-DF2": -2.24, "r²SCAN+rVV10": -2.66, "optB88-vdW": -2.2, "RPBE": -1.74, "range": "0.92 eV, 42% of their mean size (0.46 eV without RPBE)", "signs": "agree"}, "desorption": {"about": "Whole, by detailed balance with an ideal gas, assuming that every collision sticks with no barrier, on 15 sites a nm². It may react sooner. The adsorbate's atoms vibrate harmonically on a rigid slab, with imaginary modes and those under 50 cm⁻¹ raised to that, which understates the entropy of what is loosely bound.", "°C": [200, 300, 400], "rev-vdW-DF2_zero_point_change_on_adsorbing_eV": 0.07, "free_energy_of_adsorption_at_10_Pa_eV": {"rev-vdW-DF2": [-2.54, -2.29, -2.05], "r²SCAN+rVV10": [-3.13, -2.89, -2.64], "optB88-vdW": [-2.33, -2.08, -1.83], "RPBE": [-2.01, -1.76, -1.52]}, "log10_rate_constant_per_s": {"rev-vdW-DF2": [-23.0, -16.1, -11.3], "r²SCAN+rVV10": [-29.3, -21.3, -15.8], "optB88-vdW": [-20.7, -14.2, -9.7], "RPBE": [-17.4, -11.5, -7.4], "range": [11.9, 9.8, 8.4], "range_without_RPBE": [8.6, 7.1, 6.1]}}, "in_rev-vdW-DF2": {"bonded": "Al to 2 Al and 2 Ir; H to 1 Ir (×2)", "bonds_to_the_slab_Å": {"Al1–Ir(s)": [2.46, 2.46], "Al1–Al(s)": [2.83, 3.12], "H6–Ir(s)": [1.64], "H7–Ir(s)": [1.64]}, "own_bonds_Å": {"Al1–C2": 1.94, "C2–H3": 1.1, "C2–H4": 1.1, "C2–H5": 1.1}, "bader_charge_e": 0.93, "bader_charges_e": {"Al1": 2.05, "C2": -0.75, "H3": 0.02, "H4": 0.02, "H5": 0.02, "H6": -0.21, "H7": -0.21}, "work_function_eV": {"clean": 5.22, "with_it": 4.63}, "d_band_centre_of_the_bonded_atoms_when_clean_eV": -1.69, "largest_move_of_a_slab_atom_Å": 0.2, "wavenumbers_cm-1": "48 61 98 140 222 265 313 319 583 586 634 665 672 1182 1394 1398 1941 1944 2939 3010 3028", "poses_and_their_eV_above_it_on_the_structures_mesh": [["Al to 2 Al and 2 Ir; H to 1 Ir (×2)", 0.0], ["Al to 2 Al and 2 Ir; H to 1 Ir; H to 1 Al", 0.53], ["Al to 2 Al and 2 Ir; H to 1 Al; H to 1 Ir", 0.53]], "structure_Å": "Al1 0.00 0.00 1.85; C2 -0.01 0.00 3.80; H3 0.91 0.45 4.20; H4 -0.86 0.60 4.17; H5 -0.11 -1.01 4.20; H6 0.56 1.99 1.46; H7 -1.69 -1.19 1.46; Al(s) 1.65 -1.17 -0.12; Al(s) -1.97 1.40 -0.12; Ir(s) 0.74 1.36 -0.05; Ir(s) -1.04 -1.15 -0.05"}, "run_times": ["a search for a fragment's poses with the learned potential PET-MAD (71 atoms): 173 s on 16 vCPUs (AMD EPYC).", "relaxations with a learned potential, and not DFT (71 atoms): 14 s on one shared H100.", "rev-vdW-DF2 relaxation of a slab, 6 runs (64 to 71 atoms): 18 to 199 s each on 16 vCPUs (AMD EPYC, Intel Xeon).", "rev-vdW-DF2 single point on a slab, with a search for lower electronic states, 3 runs (64 to 71 atoms): 13 to 542 s each on 16 vCPUs (AMD EPYC, Intel Xeon).", "r²SCAN+rVV10 single point on a slab, with a search for lower electronic states, 2 runs (64 to 71 atoms): 79 to 285 s each on 16 vCPUs (AMD EPYC, Intel Xeon).", "optB88-vdW single point on a slab, with a search for lower electronic states, 2 runs (64 to 71 atoms): 30 to 168 s each on 16 vCPUs (AMD EPYC, Intel Xeon).", "RPBE single point on a slab, with a search for lower electronic states, 2 runs (64 to 71 atoms): 19 to 39 s each on 16 vCPUs (AMD EPYC, Intel Xeon).", "rev-vdW-DF2 force constants of an adsorbate by finite differences in the DFT code, 2 runs (71 atoms): 385 to 711 s each on 16 vCPUs (AMD EPYC, Intel Xeon)."]}